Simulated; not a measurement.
{"material": "amorphous SiO₂/largely crystalline HfO₂ with an oxide layer of 50% Cs and 50% Tl", "family": "dipole layers between amorphous silica and largely crystalline hafnia", "design": {"dopant": "Tl", "codopant": "Cs", "share": 50}, "added_cations_1e14_per_cm2": {"Cs": 3.63, "Tl": 3.63}, "method": "Learned potentials made this structure. NEP89 quenched the two films, and PET-MAD relaxed them, and then, with every mass set to 25 u, melted the middle of the stack at 5000 K, held it at 3200 K for 4.5 ps, cooled it to 1400 K in 9 ps and then to 100 K, and relaxed it. r²SCAN at 500 eV (PAW, Γ point, dipole correction) then relaxed it for up to 12 steps, towards 0.12 eV/Å. Atoms tagged 0 stayed where the potentials put them, and those tagged 2 moved as one body. The undoped stacks' and crystalline oxides' values were calculated beforehand in the DFT code, with the same PAW files. A threshold shift is the vacuum step of a blank, which is the same stack with a layer of HfO₂, less this stack's.", "check_against_measurements": "This method missed its check: for six elements, differences between mean shifts were 0.32 V off, where 0.25 was allowed and predicting no change gives 0.44. That supports a large change's direction, and not its size. The other quantities are unchecked. No measured shift was compared for Cs. No measured shift was compared for Tl.", "limits": "There is no silicon channel, gate metal or fixed charge, and the layer was put at the interface by hand. The potentials have no explicit long-range electrostatics. PET-MAD's energies favour large dipoles more than r²SCAN's do, so it probably exaggerates differences between layers. The slab's free faces can set its gap. The melt's height is fixed by an assumed volume for each oxide, which the added thickness mostly repeats.", "note": "This is one small glass. Its step scatters from glass to glass by 0.6 to 1.2 V, depending on the layer, so only the mean of many is a prediction. A state's shares are as the DFT code divides it among the atoms, and another division would give other shares.", "zero_of_the_shifts": "The blank only adds HfO₂ to HfO₂, which should shift nothing, yet its vacuum step lies 0.26 ± 0.05 V from that of the stack with no layer, for an unknown cause. So the zero of these shifts is unsure by about that much, and those from the blank were mostly more negative than the measured ones.", "threshold_shift_of_all_cells_V": {"mean": -1.722, "standard_error": 0.103, "cells": 122, "mean_from_the_stack_with_no_layer": -1.457}, "r2SCAN": {"vacuum_step_hafnia_less_silica_eV": 0.356, "slab_gap_eV": 2.364, "highest_filled_state_shares": {"O": 0.57, "Si": 0.0, "Hf": 0.05, "Cs": 0.01, "Tl": 0.37}, "lowest_empty_state_shares": {"O": 0.28, "Si": 0.02, "Hf": 0.02, "Cs": 0.11, "Tl": 0.57}, "threshold_shift_V": -1.459, "largest_force_left_eV_per_angstrom": 0.069, "dopants": {"Cs": {"effective_coordination_number": 5.77, "oxygen_bond_angstrom": 3.073, "share_of_its_oxygens_on_Si": 0.45, "share_of_its_oxygens_on_Hf": 0.59}, "Tl": {"effective_coordination_number": 3.02, "oxygen_bond_angstrom": 2.46, "share_of_its_oxygens_on_Si": 0.0, "share_of_its_oxygens_on_Hf": 1.0}}, "Si_O_Si_bridges": 47, "oxygens_on_one_Si": 2, "O_O_bonds": 0}, "structure_from_the_learned_potentials": {"cell_angstrom": [10.5, 10.5, 30.0], "elements": "O Si O Si O O Si Si O Si O Si O O O O Si O O O O Si Si O O O Si O O O O O Si O O O O Si O O O O Si O O Si Si Si O O O Si O O Si O O O O O O Si Si O O O O O Si Si Si Si O O O O O Hf O Hf O Hf O O O O Hf O O O Hf O O O Hf Hf O O O O O Hf O O O Hf O O O O O Hf Hf Hf Hf Hf Hf O O Hf O O O O Hf Hf O Hf O O Hf O Hf O O O O Hf Hf Hf O O O O O Cs O Tl Tl Cs Tl O Tl O Cs Cs", "tags": "110001111000001110101000011001101010100010010100000011001001111111111100121211121111221212211211111221221222122112122122212212122222111122121211111111111111", "positions_angstrom": [[2.432, 10.428, 13.29], [6.931, 2.225, 11.337], [5.775, 4.204, 5.668], [0.482, 7.724, 6.311], [7.397, 4.171, 7.677], [2.851, 3.899, 10.169], [5.528, 10.396, 10.846], [4.545, 5.782, 13.639], [6.869, 3.446, 12.384], [7.151, 4.893, 6.231], [1.87, 5.605, 8.546], [2.647, 4.184, 8.556], [4.549, 8.046, 6.569], [10.038, 4.964, 7.542], [6.979, 2.612, 9.782], [6.939, 5.299, 10.62], [6.334, 6.609, 9.921], [0.224, 9.252, 5.766], [7.568, 7.675, 9.866], [6.677, 8.81, 7.682], [5.615, 1.316, 11.615], [1.114, 0.074, 6.219], [10.056, 5.0, 5.911], [2.691, 8.866, 8.472], [0.391, 0.531, 7.587], [1.116, 4.764, 12.066], [2.562, 3.944, 11.77], [0.072, 7.45, 7.886], [1.223, 1.496, 5.438], [10.205, 5.818, 10.093], [0.25, 1.144, 12.357], [8.544, 4.627, 5.407], [2.899, 9.593, 9.898], [0.797, 4.043, 5.431], [2.505, 2.394, 12.226], [3.434, 2.932, 5.722], [6.899, 10.16, 10.041], [5.918, 7.465, 7.2], [4.088, 4.281, 7.821], [10.306, 6.548, 5.429], [3.995, 7.276, 13.205], [8.363, 1.619, 7.772], [0.286, 5.98, 8.567], [9.779, 3.294, 10.989], [2.669, 10.062, 6.272], [7.226, 5.004, 12.186], [9.507, 0.617, 8.395], [7.537, 9.067, 9.027], [5.611, 6.534, 8.492], [2.092, 7.518, 6.259], [8.942, 9.605, 8.499], [4.738, 3.371, 6.625], [8.213, 1.373, 11.842], [9.914, 1.04, 9.872], [7.131, 2.637, 8.162], [1.788, 3.089, 7.684], [8.862, 5.304, 12.357], [5.706, 2.26, 7.395], [6.842, 6.506, 6.263], [6.184, 5.725, 13.232], [4.358, 10.295, 9.765], [9.693, 1.7, 11.287], [4.304, 8.012, 11.817], [5.146, 7.022, 10.908], [3.69, 4.7, 12.712], [2.954, 8.388, 11.019], [5.236, 9.333, 12.052], [1.964, 0.21, 10.614], [1.868, 0.866, 12.158], [10.112, 4.81, 11.368], [1.808, 2.898, 6.047], [3.081, 8.616, 6.906], [1.974, 8.008, 17.985], [2.052, 8.992, 24.589], [3.206, 2.984, 19.336], [5.552, 8.989, 24.585], [0.13, 5.693, 18.798], [0.247, 6.784, 20.564], [9.021, 2.681, 20.841], [3.803, 2.592, 24.152], [0.488, 3.027, 19.144], [4.068, 1.549, 20.432], [0.453, 0.027, 18.898], [8.115, 2.541, 18.507], [3.805, 4.061, 22.761], [7.304, 4.06, 22.77], [3.388, 6.926, 16.788], [2.061, 6.548, 24.534], [5.633, 0.1, 20.806], [0.302, 4.064, 22.773], [7.302, 2.587, 24.156], [1.846, 7.44, 15.555], [5.744, 2.623, 20.292], [9.052, 6.548, 24.541], [3.746, 6.672, 20.492], [0.164, 1.385, 20.458], [3.802, 0.277, 18.787], [9.875, 5.618, 15.681], [2.032, 5.398, 20.781], [2.056, 3.74, 24.581], [7.306, 1.335, 22.57], [5.457, 9.416, 18.78], [3.81, 6.59, 22.575], [0.294, 1.338, 22.575], [9.636, 8.281, 17.078], [5.555, 5.179, 23.058], [0.3, 9.31, 22.776], [7.305, 6.588, 22.579], [9.124, 5.365, 20.984], [3.801, 9.31, 22.769], [9.05, 3.739, 24.589], [9.148, 4.047, 19.363], [2.022, 4.449, 18.882], [3.804, 7.841, 24.162], [2.224, 9.483, 19.338], [0.302, 7.843, 24.169], [9.052, 5.18, 23.065], [2.073, 0.496, 20.886], [5.553, 1.296, 24.521], [7.302, 7.84, 24.166], [3.801, 1.335, 22.57], [9.055, 0.158, 20.822], [7.304, 9.307, 22.771], [5.554, 6.546, 24.535], [0.381, 6.732, 16.869], [0.301, 2.592, 24.159], [3.689, 5.876, 18.63], [5.553, 10.424, 23.052], [0.304, 6.59, 22.584], [9.05, 8.991, 24.593], [2.051, 10.427, 23.058], [5.55, 3.738, 24.582], [7.364, 6.525, 20.362], [1.741, 8.072, 20.689], [4.084, 8.499, 19.93], [9.094, 7.825, 20.379], [2.05, 1.3, 24.526], [9.05, 10.427, 23.059], [7.343, 1.466, 20.312], [2.055, 5.18, 23.059], [6.737, 7.953, 19.157], [9.048, 1.297, 24.532], [7.136, 0.127, 18.594], [5.513, 5.787, 20.89], [4.707, 8.446, 17.089], [4.941, 0.418, 14.572], [1.96, 5.162, 16.977], [1.522, 9.94, 15.863], [9.236, 1.378, 16.887], [0.634, 7.885, 12.902], [8.92, 9.302, 18.841], [4.383, 5.769, 15.239], [0.755, 3.872, 15.122], [7.655, 5.298, 18.846], [5.555, 3.689, 17.598], [7.255, 6.811, 16.137]]}, "structure_after_r2SCAN": {"cell_angstrom": [10.5, 10.5, 30.0], "elements": "O Si O Si O O Si Si O Si O Si O O O O Si O O O O Si Si O O O Si O O O O O Si O O O O Si O O O O Si O O Si Si Si O O O Si O O Si O O O O O O Si Si O O O O O Si Si Si Si O O O O O Hf O Hf O Hf O O O O Hf O O O Hf O O O Hf Hf O O O O O Hf O O O Hf O O O O O Hf Hf Hf Hf Hf Hf O O Hf O O O O Hf Hf O Hf O O Hf O Hf O O O O Hf Hf Hf O O O O O Cs O Tl Tl Cs Tl O Tl O Cs Cs", "tags": "110001111000001110101000011001101010100010010100000011001001111111111100121211121111221212211211111221221222122112122122212212122222111122121211111111111111", "positions_angstrom": [[2.523, 10.348, 13.086], [6.956, 2.208, 11.335], [5.775, 4.204, 5.668], [0.482, 7.724, 6.311], [7.397, 4.171, 7.677], [2.864, 3.869, 10.128], [5.543, 10.38, 10.895], [4.615, 5.705, 13.552], [6.95, 3.454, 12.339], [7.151, 4.893, 6.231], [1.87, 5.605, 8.546], [2.647, 4.184, 8.556], [4.549, 8.046, 6.569], [10.038, 4.964, 7.542], [6.988, 2.603, 9.768], [6.973, 5.281, 10.551], [6.352, 6.61, 9.919], [0.224, 9.252, 5.766], [7.599, 7.657, 9.821], [6.677, 8.81, 7.682], [5.633, 1.324, 11.599], [1.114, 0.074, 6.219], [10.056, 5.0, 5.911], [2.691, 8.866, 8.472], [0.391, 0.531, 7.587], [1.166, 4.774, 12.012], [2.586, 3.935, 11.734], [0.072, 7.45, 7.886], [1.223, 1.496, 5.438], [10.209, 5.802, 10.071], [0.284, 1.102, 12.303], [8.544, 4.627, 5.407], [2.923, 9.585, 9.905], [0.797, 4.043, 5.431], [2.49, 2.389, 12.163], [3.434, 2.932, 5.722], [6.909, 10.135, 10.061], [5.918, 7.465, 7.2], [4.088, 4.281, 7.821], [10.306, 6.548, 5.429], [4.04, 7.214, 13.198], [8.363, 1.619, 7.772], [0.286, 5.98, 8.567], [9.801, 3.298, 11.002], [2.669, 10.062, 6.272], [7.286, 5.008, 12.122], [9.507, 0.617, 8.395], [7.537, 9.067, 9.027], [5.611, 6.534, 8.492], [2.092, 7.518, 6.259], [8.942, 9.605, 8.499], [4.738, 3.371, 6.625], [8.241, 1.346, 11.81], [9.925, 1.078, 9.843], [7.131, 2.637, 8.162], [1.788, 3.089, 7.684], [8.9, 5.347, 12.312], [5.706, 2.26, 7.395], [6.842, 6.506, 6.263], [6.241, 5.757, 13.106], [4.398, 10.254, 9.78], [9.719, 1.702, 11.282], [4.32, 8.012, 11.844], [5.181, 7.066, 10.89], [3.777, 4.669, 12.571], [2.979, 8.376, 11.012], [5.262, 9.322, 12.092], [1.968, 0.242, 10.495], [1.902, 0.848, 12.071], [10.155, 4.813, 11.373], [1.808, 2.898, 6.047], [3.081, 8.616, 6.906], [2.04, 7.725, 17.67], [2.166, 8.632, 24.356], [3.36, 2.594, 19.152], [5.666, 8.63, 24.352], [0.278, 5.299, 18.538], [0.317, 6.401, 20.301], [9.095, 2.321, 20.593], [3.917, 2.232, 23.918], [0.62, 2.652, 18.984], [4.196, 1.135, 20.22], [0.683, -0.303, 18.671], [8.246, 2.139, 18.273], [3.919, 3.702, 22.527], [7.418, 3.701, 22.536], [3.444, 6.565, 16.618], [2.175, 6.189, 24.301], [5.736, -0.29, 20.619], [0.416, 3.705, 22.54], [7.415, 2.228, 23.923], [1.966, 6.706, 15.277], [5.851, 2.255, 20.17], [9.165, 6.188, 24.308], [3.844, 6.313, 20.277], [0.239, 0.964, 20.208], [3.844, -0.104, 18.565], [9.916, 4.608, 15.626], [2.159, 4.993, 20.592], [2.17, 3.381, 24.348], [7.42, 0.976, 22.337], [5.503, 9.034, 18.508], [3.924, 6.23, 22.342], [0.408, 0.979, 22.342], [9.9, 7.58, 16.172], [5.669, 4.819, 22.824], [0.414, 8.95, 22.542], [7.419, 6.228, 22.346], [9.249, 4.979, 20.747], [3.914, 8.95, 22.536], [9.164, 3.379, 24.356], [9.267, 3.642, 19.103], [2.145, 4.018, 18.71], [3.917, 7.481, 23.929], [2.326, 9.112, 19.15], [0.416, 7.484, 23.936], [9.166, 4.82, 22.832], [2.188, 0.085, 20.714], [5.667, 0.936, 24.288], [7.416, 7.48, 23.932], [3.915, 0.975, 22.336], [9.136, -0.194, 20.616], [7.418, 8.948, 22.538], [5.667, 6.186, 24.302], [0.466, 5.973, 16.469], [0.414, 2.232, 23.926], [3.744, 5.538, 18.422], [5.667, 10.064, 22.819], [0.418, 6.231, 22.35], [9.164, 8.631, 24.36], [2.164, 10.067, 22.825], [5.663, 3.378, 24.349], [7.499, 6.192, 20.104], [1.87, 7.623, 20.438], [4.177, 8.139, 19.735], [9.228, 7.446, 19.998], [2.164, 0.94, 24.293], [9.164, 10.068, 22.826], [7.421, 1.076, 20.04], [2.169, 4.821, 22.826], [6.783, 7.598, 18.928], [9.162, 0.937, 24.299], [6.724, 0.085, 18.231], [5.632, 5.444, 20.664], [4.783, 8.089, 16.817], [4.438, 0.064, 15.053], [2.15, 4.538, 16.773], [0.935, 9.404, 16.089], [8.182, 0.827, 16.397], [0.627, 7.899, 13.0], [8.988, 8.923, 18.204], [4.559, 5.484, 15.117], [0.899, 2.89, 15.286], [7.78, 4.944, 18.61], [5.635, 3.335, 17.444], [7.361, 6.372, 16.006]]}, "run_times": ["melt and quench of 2 cells with the learned potential PET-MAD, 64 runs (156 atoms): 1,880 to 4,487 s each on 4 vCPUs (AMD EPYC, Intel Xeon).", "r²SCAN relaxation, 124 runs (156 atoms): 123 to 1,184 s each on 16 vCPUs (AMD EPYC, Intel Xeon).", "HSE06 single point, 4 runs (156 atoms): 455 to 1,571 s each on 16 vCPUs (AMD EPYC, Intel Xeon)."]}